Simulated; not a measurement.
{"title": "On bare CuO(111), NbF₅ converts the oxide: one Cu atom leaves with F ligands, and the rest of the reagent stays", "sort": "conversion", "process": "A model of a step in thermal atomic layer etching. Materials and reagents are varied systematically, so this pair needn't be a known or workable etch.", "surface": "bare CuO(111). The reacting atom is one of the top Cu atoms, chosen for its low coordination. It starts with 3 O as neighbours.", "notation": "Each energy is that of its equation's right side less the left, so it's negative where energy is released. What isn't in square brackets is a gas.", "series": [{"series": "On oxides, NbF₅ converts the oxide: a metal atom leaves with F ligands, and the rest of the reagent stays", "what_changes": "the surface", "here": "bare CuO(111)"}, {"series": "On bare CuO(111), a reagent converts the oxide: one Cu atom leaves with F ligands, and the rest of the reagent stays", "what_changes": "the reagent", "here": "NbF₅"}], "method": {"slab": "The slab was cut from the crystal, at r²SCAN+rVV10's lattice, as a stoichiometric and nonpolar one whose ending the learned potential PET-MAD chose. Both its sides were relaxed in r²SCAN+rVV10 before its lowest atoms were held. Its ions start in high spin, in an antiferromagnetic order. The searches for lower electronic states keep that order, and no Hubbard U is used. For this record DFT relaxed all but the 32 held atoms of the slab's 128 (Cu₆₄O₆₄), in a periodic cell of 11.49 by 12.90 Å at 111° (1.39 nm²) that is 27.5 Å high.", "dft": "Plane-wave PAW DFT in our DFT code, with a cutoff of 570 eV (around which the plane waves fade out), a 2×2 mesh of k-points shifted from Γ by 0.5 and 0.5 of a step, Gaussian smearing of 0.02 eV and a dipole correction. Each gas is one molecule in a box, at the same cutoff. Structures were converged on r²SCAN+rVV10's own forces, to 0.03 eV/Å unless a doubt says otherwise, by our optimiser, in which a learned potential only chooses the next point. Each energy is then a single point with a search for lower electronic states, magnetic ones included. The values in HSE06-D3(BJ), rev-vdW-DF2 and RPBE are such single points on r²SCAN+rVV10's structures, and not those methods' own minima or saddles. RPBE has no dispersion term, so can put a state that dispersion binds, as it does a large adsorbed molecule, far too high.", "search": "Each changed surface was searched with the potential PET-MAD-S 1.6, learned from r²SCAN without spin, with D3(BJ) added, in 432 relaxations from random starts, short hot dynamics, ligands placed anew and hops of anions. The lowest forms were then annealed and ranked again by a second learned potential, for further starts. Only forms in which every ligand is whole and bonded to some metal atom or the new centre, and no other metal atom has moved by over 1.6 Å, were counted. Those counts include a deeper search, from new starts and with more moves of anions, for the surface with 1 Nb in place of its Cu atom, and 3 F adsorbed. Molecules' shapes and spins were searched with the learned potential OrbMol-v2. DFT relaxed the lowest one or few of each, and its own lowest is given. A lower form may exist."}, "known_errors": ["This sort of step hasn't been checked against measurements on surfaces.", "A search with twice the effort and another seed led DFT to a form of one of the changed surfaces over 0.1 eV lower in 11 of 46 repeated cases (by up to 1.33 eV). Those repeats were made without any deeper search. On halides, slabs with 1.5 to 2.1 times the atoms changed 12 cases' energies by 0.076 eV on average (2.1% of their mean size), and by at most 0.22. VASP, on the same structures and where it found the same total moments, changed 26 cases' energies by 0.035 eV on average (1.3% of their mean size), and by at most 0.18. A finer k-mesh changed 24 cases' energies by 0.007 eV on average (0.2% of their mean size), and by at most 0.08.", "With two or more ligands on the atom, one search alone can miss a far lower form. ", "Molecules and crystals passed our check of the changes between like cases, against measured or tabulated enthalpies, which include the vibrations that these energies lack. r²SCAN+rVV10's mean errors, with their shares of the enthalpies' mean size, were 0.17 eV (5%) for 19 sublimations of halides, 0.10 eV (9%) for 13 gaseous dimers and adducts, 0.31 eV (33%) for 9 gas reactions that each exchange two to four F for Cl (half of it from InF₃ alone) and 0.33 eV (35%) for 4 reactions that form gaseous acetylacetonates. In the first two groups its values mostly lie above the enthalpies. On r²SCAN+rVV10's structures the four shares were 4, 8, 50 and 52% in HSE06-D3(BJ); 11, 10, 39 and 46% in rev-vdW-DF2; 43, 42, 41 and 53% in RPBE; 4, 5, 35 and 24% in ωB97M-V.", "Energies are electronic ones, extrapolated to no smearing, with no zero-point, thermal or entropy terms and no spin–orbit coupling. They hold for this slab and coverage, and the slab's size wasn't varied for this case.", "These are differences between minima. No barrier was calculated, nor any decomposition of the ligands, and each gas is the one written molecule, though some would condense or form larger ones.", "A conversion counts from the free reagent and the bare surface, so it includes the binding of all that stays. The merely adsorbed reagent may lie far lower, so a negative value doesn't show that the oxide is etched."], "doubts": ["r²SCAN+rVV10 makes CuO's cell 10% shorter along a and 14% longer along b than measured (Crystallography Open Database, 7212242), and the slab has that lattice."], "values": [{"quantity": "energy of the conversion", "definition": "[the starting surface] + NbF₅ → [the surface with 1 Nb in place of its Cu atom, and 3 F adsorbed] + CuF₂", "eV": {"r²SCAN+rVV10": 0.93, "HSE06-D3(BJ)": 0.35, "rev-vdW-DF2": 1.91, "RPBE": 2.22}, "agreement": "The 3 methods with dispersion agree on the sign, and span 1.56 eV, or 168% of r²SCAN+rVV10's value. RPBE, without dispersion, has the same sign as r²SCAN+rVV10."}], "notes": ["In the converted surface, 1 of the surface's own O has changed site. That state's energy includes this, on which the methods can differ much.", "In RPBE and rev-vdW-DF2 a slab has next to no gap where r²SCAN+rVV10 gives it one, so those values are less sure.", "rev-vdW-DF2's values are less sure, since the program warned of the starting surface, the surface with 1 Nb in place of its Cu atom, and 3 F adsorbed and CuF₂ (changed order, unconfirmed state, fractionally occupied shell).", "In rev-vdW-DF2 the atoms' moments differ much from r²SCAN+rVV10's in the starting surface and the surface with 1 Nb in place of its Cu atom, and 3 F adsorbed.", "RPBE's values are less sure, since the program warned of the starting surface, the surface with 1 Nb in place of its Cu atom, and 3 F adsorbed and CuF₂ (changed order, lower energy magnetic state, unconfirmed state, changed orbitals).", "In RPBE the atoms' moments differ much from r²SCAN+rVV10's in the starting surface and the surface with 1 Nb in place of its Cu atom, and 3 F adsorbed."], "states": {"about": "All of these are r²SCAN+rVV10's, unless a key names another method. An atom's number is its place in the cell, and a bonded neighbour is any atom within about 1.3 times the sum of the covalent radii. Atoms' moments are Hirshfeld's. A slab's gap and edges are those of the whole thin slab at its k-points, surface states and underside included, so they aren't the material's own. Those points omit Γ, so they can overstate even the slab's gap, and serve only to compare states. Where a molecule has no bound empty level, its LUMO is a state of its box. The dipole is the whole cell's, and is positive where its positive end is on top. Numbers differ from state to state. Positions are those of the reacting atom, its ligands and their bonded neighbours, or of the atoms around a vacancy, with the vacuum along +z.", "each": [{"state": "the starting surface", "formula": "Cu₆₄O₆₄", "bonded_neighbours_Å": {"Cu60": "O120 1.81, O112 1.90, O100 1.93"}, "bonds_that_tie_it_to_the_surface_Å": {"Cu60": [1.81, 1.9, 1.93]}, "bader_charges_e": {"Cu60": 0.99}, "moments_muB": {"cell": 0.0, "Cu60": 0.51, "sizes on the other Cu": "0.51 to 0.57"}, "gap_eV": {"r²SCAN+rVV10": 0.4, "HSE06-D3(BJ)": 2.13}, "band_edges_from_the_vacuum_eV": {"r²SCAN+rVV10": {"highest_filled": -5.41, "lowest_empty": -5.01}, "HSE06-D3(BJ)": {"highest_filled": -6.24, "lowest_empty": -4.11}}, "dipole_e_Å": 0.0, "positions_Å": "Cu60 -0.82 9.62 13.59; O100 -0.86 9.41 11.67; O112 -0.52 11.47 13.26; O120 -1.07 7.91 14.11"}, {"state": "NbF₅", "formula": "NbF₅", "bonded_neighbours_Å": {"Nb1": "F4 1.84, F6 1.84, F5 1.84, F3 1.87, F2 1.87"}, "bader_charges_e": {"Nb1": 3.08, "F6": -0.6}}, {"state": "the surface with 1 Nb in place of its Cu atom, and 3 F adsorbed", "formula": "Cu₆₃NbO₆₄F₃", "other_starts_relaxed_by_dft_lie_higher_by_eV": [0.29, 0.29, 0.67], "bonded_neighbours_Å": {"Nb128": "O118 1.77, O119 1.91, O111 2.05, O99 2.11, F129 1.89, Cu45 3.13"}, "bonds_that_tie_it_to_the_surface_Å": {"Nb128": [1.77, 1.91, 2.05, 2.11]}, "ligands'_bonds_to_metal_atoms_Å": ["F: F129–Nb128 1.89", "F: F130–Cu36 1.93, F130–Cu45 1.96", "F: F131–Cu47 2.02, F131–Cu61 2.00, F131–Cu62 1.95"], "bader_charges_e": {"Nb128": 2.75, "F129": -0.67, "F130": -0.7, "F131": -0.73, "sum over the ligands": -2.1}, "moments_muB": {"cell": -1.0, "Nb128": 0.0, "sizes on the other Cu": "0.48 to 0.58"}, "gap_eV": {"r²SCAN+rVV10": 0.33, "HSE06-D3(BJ)": 1.88}, "band_edges_from_the_vacuum_eV": {"r²SCAN+rVV10": {"highest_filled": -5.87, "lowest_empty": -5.54}, "HSE06-D3(BJ)": {"highest_filled": -6.68, "lowest_empty": -4.8}}, "dipole_e_Å": -0.4, "positions_Å": "Cu36 4.97 9.69 13.61; Cu45 -3.94 9.68 13.70; Cu47 0.30 6.56 13.71; Cu61 2.01 9.75 13.63; Cu62 3.29 6.61 13.64; O99 -0.73 9.41 12.03; O111 -0.72 11.59 13.24; O118 0.68 9.97 15.00; O119 -1.05 7.84 14.15; Nb128 -0.84 9.74 14.11; F129 -2.23 10.22 15.30; F130 -5.30 10.07 15.05; F131 1.83 7.81 14.09"}, {"state": "CuF₂", "formula": "CuF₂", "bonded_neighbours_Å": {"Cu1": "F3 1.70, F2 1.70"}, "bader_charges_e": {"Cu1": 1.2, "F2": -0.6, "F3": -0.6}, "moments_muB": {"molecule": 1.0, "Cu1": 0.65, "F2": 0.18, "F3": 0.18}, "homo_lumo_gap_eV": {"r²SCAN+rVV10": 0.78, "HSE06-D3(BJ)": 3.47}, "positions_Å": "Cu1 8.00 8.00 8.00; F2 7.41 7.52 6.48; F3 8.61 8.49 9.51"}]}, "run_times": ["r²SCAN+rVV10 relaxation in our DFT code, with the learned potential PET-MAD choosing the steps, 5 runs (128 to 131 atoms): 198 to 963 s each on 32 vCPUs (AMD EPYC).", "r²SCAN+rVV10 single point in our DFT code, with a search for lower electronic states, 5 runs (128 to 131 atoms): 378 to 1,805 s each on 32 vCPUs (AMD EPYC).", "search for low forms with the learned potential PET-MAD and D3(BJ), 3 runs (129 to 131 atoms): 1,378 to 3,234 s each on 16 vCPUs (AMD EPYC, Intel Xeon).", "search for low forms with the learned potential PET-MAD and D3(BJ), 2 runs (128 to 131 atoms): 2,122 to 2,222 s each on 32 vCPUs (AMD EPYC, Intel Xeon).", "rev-vdW-DF2 single point in our DFT code, with a search for lower electronic states, 2 runs (128 to 131 atoms): 1,757 to 2,489 s each on 32 vCPUs (AMD EPYC).", "RPBE single point in our DFT code, with a search for lower electronic states, 2 runs (128 to 131 atoms): 2,077 to 2,203 s each on 32 vCPUs (AMD EPYC).", "HSE06-D3(BJ) single point in our DFT code, with a search for lower electronic states (128 atoms): 51 s on one H100.", "search for a molecule's low forms with the learned potential OrbMol-v2, 2 runs (3 to 6 atoms): 16 to 19 s each on 8 vCPUs (AMD EPYC).", "r²SCAN+rVV10 relaxation of a molecule in our DFT code, with the learned potential OrbMol-v2 choosing the steps, 2 runs (3 to 6 atoms): 16 to 434 s each on 16 vCPUs (AMD EPYC).", "r²SCAN+rVV10 single point of a molecule in our DFT code, with a search for lower electronic states, 2 runs (3 to 6 atoms): 39 to 228 s each on 8 vCPUs (AMD EPYC).", "rev-vdW-DF2 single point of a molecule in our DFT code, with a search for lower electronic states, 2 runs (3 to 6 atoms): 20 to 203 s each on 8 vCPUs (AMD EPYC).", "RPBE single point of a molecule in our DFT code, with a search for lower electronic states, 2 runs (3 to 6 atoms): 11 to 117 s each on 8 vCPUs (AMD EPYC).", "HSE06-D3(BJ) single point of a molecule in our DFT code, with a search for lower electronic states, 2 runs (3 to 6 atoms): 12 to 17 s each on one H200.", "ωB97M-V single point of a molecule in our DFT code, with a search for lower electronic states, 2 runs (3 to 6 atoms): 12 to 20 s each on one H200.", "anneals by molecular dynamics, and relaxations with a learned potential, and not DFT (131 atoms): 137 s on one shared H100.", "HSE06-D3(BJ) single point in our DFT code, with a search for lower electronic states (131 atoms): 1,168 s on 32 vCPUs (AMD EPYC)."]}